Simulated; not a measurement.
{"material": "amorphous Ta₅₀Al₂₆Si₂₄ oxide", "family": "amorphous high-κ oxides", "design": {"base": "Ta", "second": "Si", "second_percent": 24, "third": "Al", "third_percent": 26, "fourth": null, "fourth_percent": 0, "nitrogen": 0}, "nominal_atomic_percent": {"Al": 8.33, "O": 67.95, "Si": 7.69, "Ta": 16.03}, "method": "One cell of this glass, which learned potentials quenched from the melt and DFT then relaxed. One cell's values scatter about the glass's. Springs kept the hot anions from pairing. So fast a quench leaves more disorder than a real glass has, and the composition may really crystallise or unmix. VASP then calculated the cells in r²SCAN+rVV10 at one k-point, without spin. A cell counts as relaxed if no force is over 0.15 eV/Å. A learned potential proposes how the ions follow a strain or a field, and directions in which it slides are pinned. That can leave one cell's modulus a fifth too high. The moduli are Voigt's averages, an upper bound. Neighbours are counted within 1.32 times the cation's usual distance to its three nearest anions, and their means are over the cations. The mean bond length averages each kind of bond's median. The formation energy is from the elements' crystals and molecules, whose runs had their own cutoff and k-meshes, with no correction. The electrons' responses are plain r²SCAN's. The spectrum is of independent electrons on a finer mesh, with the empty bands raised by HSE06's shift. Tauc's line is fitted where α is 30,000 to 200,000 per cm, and no gap is given where it ends well below the cells' lowest transitions. The index is at 633 nm, from ε∞ in a finite field, with that spectrum's dispersion.", "check_against_measurements": {"summary": "Against measurements on dense films and bulk glasses of oxides and oxynitrides, this method's mean error, and its root-mean-square error in a change, were: density 1% low and 5% (45 cases); Young's modulus 18% low and 21% (29 cases); index 1% high and 3% (34 cases); dielectric constant κ 3% low and 37% (76 cases); Tauc gap 13% low and 23% (31 cases, and 1 with no value). Over amorphous materials of all sorts, they were 1% high and 2% for 50 bond lengths, and 1% high and 13% for 53 coordination numbers. No formation energy or thermal conductivity was compared.", "properties": {"density": {"bar": "met", "least_change_taken_as_resolved": "12%"}, "Young's modulus": {"bar": "missed, with an error in a change of 21% (23% among films), against a bar of 11% and 64% for predicting no change", "least_change_taken_as_resolved": "26%"}, "refractive index": {"bar": "missed, with an error in a change of 4.1% among films, against a bar of 3.5% and 19% for predicting no change", "least_change_taken_as_resolved": "7%"}, "dielectric constant κ": {"bar": "missed, with an error in a change of 37% (45% among films), against a bar of 15% and 90% for predicting no change", "least_change_taken_as_resolved": "57%"}, "Tauc gap": {"bar": "missed, with an error in a change of 23%, against a bar of 9% and 39% for predicting no change", "least_change_taken_as_resolved": "26%"}, "mean bond length": {"bar": "missed, with an error in a change of 2.7% among films, against a bar of 2% and 22% for predicting no change", "least_change_taken_as_resolved": "4%"}, "mean coordination number": {"bar": "missed, with an error in a change of 13% (15% among films), against a bar of 10% and 69% for predicting no change", "least_change_taken_as_resolved": "17%"}}}, "atoms_in_the_cell": {"Al": 9, "O": 70, "Si": 7, "Ta": 17}, "density_g_per_cm3": 5.729, "youngs_modulus_gpa": 110.573, "mean_coordination": 4.909, "mean_bond_length_angstrom": 1.862, "formation_energy_ev_per_atom": -3.047, "static_dielectric_constant": 10.877, "refractive_index": 1.888, "tauc_gap_ev": 4.77, "bulk_modulus_gpa": 76.608, "shear_modulus_gpa": 43.898, "electronic_dielectric_constant": 3.455, "hse06_gap_between_levels_at_gamma_ev": 4.677, "failures": [], "structure_from_the_learned_potential": {"cubic_cell_side_angstrom": 11.217, "positions_angstrom": {"Al": [[6.973, 10.433, 3.683], [9.875, 9.673, 3.012], [0.16, 8.526, 7.184], [0.654, 1.631, 10.472], [6.85, 0.93, 6.963], [9.938, 10.652, 0.531], [6.755, 3.925, 5.511], [1.543, 8.953, 4.247], [8.612, 3.438, 7.293]], "O": [[6.776, 3.758, 3.766], [10.586, 1.198, 4.516], [3.399, 2.567, 8.178], [5.244, 7.221, 8.919], [6.96, 0.678, 8.7], [5.257, 0.55, 6.362], [6.314, 1.349, 1.238], [5.138, 5.213, 1.813], [6.652, 5.524, 10.467], [2.356, 1.584, 10.356], [4.287, 9.633, 8.915], [1.402, 8.09, 5.835], [2.573, 5.503, 1.387], [5.934, 10.065, 10.957], [6.845, 9.241, 7.072], [9.579, 4.437, 10.533], [10.87, 3.808, 3.046], [8.569, 7.437, 5.572], [7.424, 8.012, 10.227], [0.148, 10.986, 10.606], [0.695, 5.383, 9.677], [9.465, 8.367, 7.731], [7.691, 3.717, 8.718], [0.0, 2.103, 0.769], [8.856, 5.623, 3.201], [3.065, 10.095, 11.079], [8.546, 9.752, 4.237], [3.825, 9.48, 6.46], [9.013, 2.103, 2.416], [1.312, 4.355, 6.827], [2.455, 10.384, 4.461], [3.525, 4.592, 9.754], [3.448, 3.709, 3.223], [0.151, 5.775, 4.58], [2.283, 7.885, 2.931], [4.134, 1.144, 3.799], [0.568, 8.646, 0.655], [7.417, 4.061, 1.376], [3.148, 5.952, 5.042], [0.977, 8.953, 8.716], [7.272, 2.535, 6.415], [8.296, 2.03, 10.808], [10.6, 9.944, 6.326], [1.61, 1.812, 3.038], [9.797, 2.195, 7.117], [9.318, 9.086, 1.365], [5.875, 6.228, 4.053], [5.889, 2.79, 10.306], [5.087, 7.17, 6.272], [0.916, 1.013, 7.062], [0.239, 2.846, 9.244], [2.647, 2.453, 5.382], [2.517, 6.532, 7.712], [5.535, 9.769, 4.386], [8.419, 0.032, 6.461], [5.218, 4.559, 5.95], [9.936, 4.661, 7.972], [11.069, 6.727, 7.083], [10.418, 11.177, 2.143], [6.774, 9.886, 2.089], [8.279, 4.803, 6.105], [4.717, 0.751, 10.184], [7.055, 0.932, 3.895], [11.18, 6.235, 2.042], [2.36, 7.462, 10.744], [3.701, 3.211, 0.731], [8.342, 10.701, 11.019], [7.188, 7.22, 1.603], [11.166, 8.865, 3.677], [7.695, 6.464, 8.216]], "Si": [[4.485, 10.37, 10.298], [10.697, 4.29, 9.38], [4.806, 5.946, 5.27], [10.446, 5.354, 3.246], [3.757, 4.422, 1.793], [6.698, 6.779, 9.487], [2.979, 2.249, 3.765]], "Ta": [[1.525, 7.077, 1.515], [6.847, 0.843, 10.551], [10.954, 1.952, 2.591], [6.919, 5.593, 2.543], [9.117, 6.342, 7.042], [4.22, 10.834, 5.072], [1.423, 9.44, 10.443], [10.384, 0.713, 6.236], [7.687, 3.87, 10.534], [5.099, 8.6, 7.465], [2.434, 6.02, 9.45], [1.469, 6.111, 5.924], [1.953, 2.611, 7.069], [8.593, 9.251, 6.274], [7.48, 8.937, 0.696], [7.218, 2.253, 2.581], [3.931, 2.626, 10.16]]}}, "structure_relaxed_by_dft": {"cubic_cell_side_angstrom": 11.034, "positions_angstrom": {"Al": [[6.783, 10.143, 3.638], [9.696, 9.513, 3.013], [0.505, 8.53, 6.86], [0.656, 1.554, 10.218], [6.796, 1.046, 6.89], [10.021, 10.026, 0.41], [6.723, 3.968, 5.499], [1.66, 8.859, 4.005], [8.781, 3.452, 7.07]], "O": [[6.569, 3.657, 3.781], [10.552, 0.814, 4.304], [3.156, 2.489, 7.964], [4.848, 6.985, 8.956], [6.985, 0.632, 8.57], [5.179, 0.806, 6.347], [6.165, 1.188, 1.219], [4.978, 5.083, 1.833], [6.497, 5.22, 10.247], [2.36, 1.408, 10.111], [3.692, 9.359, 9.152], [1.63, 8.014, 5.583], [2.496, 5.503, 1.078], [5.853, 9.775, 10.735], [6.487, 9.22, 7.137], [9.567, 4.425, 10.46], [10.675, 3.647, 2.972], [8.339, 7.417, 5.537], [7.179, 7.733, 10.029], [0.199, 10.823, 10.273], [0.944, 5.357, 9.571], [8.923, 8.213, 7.845], [7.982, 3.385, 8.599], [10.999, 2.147, 0.628], [8.687, 5.47, 3.166], [3.043, 10.06, 0.349], [8.372, 9.621, 4.224], [3.668, 9.724, 6.637], [8.787, 1.904, 2.563], [1.265, 4.412, 6.809], [2.476, 10.322, 4.381], [3.672, 4.47, 9.455], [3.049, 3.766, 3.094], [0.155, 5.654, 4.456], [2.346, 7.833, 2.679], [4.062, 1.393, 3.818], [0.43, 8.653, 0.377], [7.282, 3.863, 1.385], [3.129, 5.801, 4.934], [1.116, 8.979, 8.411], [7.372, 2.567, 6.291], [8.264, 1.877, 10.776], [10.319, 9.662, 6.272], [1.574, 1.626, 2.814], [10.136, 2.466, 6.554], [9.135, 8.715, 1.466], [5.817, 6.178, 4.067], [5.892, 2.652, 10.058], [4.827, 7.258, 6.198], [0.88, 0.718, 7.058], [0.324, 2.851, 8.984], [2.183, 2.417, 5.265], [2.518, 6.57, 7.572], [5.352, 9.612, 4.465], [8.34, 0.143, 6.413], [5.242, 4.634, 6.075], [9.894, 4.795, 7.921], [10.879, 6.88, 6.863], [10.271, 10.882, 1.944], [6.543, 9.548, 2.07], [8.275, 4.821, 5.978], [4.712, 0.662, 9.972], [6.746, 0.818, 3.927], [10.964, 6.109, 1.929], [2.342, 7.518, 10.545], [3.616, 3.132, 0.64], [8.33, 10.289, 10.798], [7.034, 6.949, 1.515], [0.036, 8.715, 3.533], [7.268, 6.223, 7.97]], "Si": [[4.332, 10.192, 10.414], [10.698, 4.363, 9.299], [4.74, 5.925, 5.268], [10.278, 5.202, 3.139], [3.553, 4.383, 1.677], [6.409, 6.511, 9.325], [2.73, 2.294, 3.707]], "Ta": [[1.403, 7.078, 1.333], [6.837, 0.684, 10.405], [10.745, 1.794, 2.416], [6.771, 5.413, 2.54], [8.928, 6.365, 7.045], [4.173, 10.89, 5.045], [1.673, 9.441, 10.107], [10.259, 0.637, 6.055], [7.703, 3.693, 10.382], [4.756, 8.553, 7.498], [2.732, 6.035, 9.295], [1.444, 6.008, 5.792], [1.585, 2.544, 7.045], [8.305, 9.138, 6.349], [7.361, 8.664, 0.679], [6.993, 2.126, 2.606], [3.917, 2.529, 9.904]]}}, "run_times": ["melt and quench on the learned potential PET-MAD-S 1.6 (with VASP's single points, to correct its pressure), 6 runs (97 to 103 atoms): 2,812 to 7,262 s each on 4 vCPUs (AMD EPYC, Intel Xeon).", "r²SCAN+rVV10 relaxation in VASP, 6 runs (97 to 103 atoms): 276 to 1,035 s each on 16 vCPUs (AMD EPYC, Intel Xeon).", "r²SCAN response to a field in VASP, 4 runs (100 to 103 atoms): 1,124 to 2,067 s each on 16 vCPUs (AMD EPYC, Intel Xeon).", "r²SCAN+rVV10 force constants in VASP, 4 runs (100 to 103 atoms): 447 to 877 s each on 16 vCPUs (AMD EPYC, Intel Xeon).", "r²SCAN+rVV10 elastic constants in VASP, 6 runs (97 to 103 atoms): 598 to 1,089 s each on 16 vCPUs (AMD EPYC, Intel Xeon).", "HSE06 levels in VASP, 4 runs (100 to 103 atoms): 150 to 173 s each on 16 vCPUs (AMD EPYC, Intel Xeon).", "r²SCAN optical spectrum in VASP, 4 runs (100 to 103 atoms): 359 to 868 s each on 16 vCPUs (Intel Xeon)."]}